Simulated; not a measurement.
{"formula": "NiPd2Au", "space_group": "R-3m", "property": "orbital make-up of the electronic states", "method": {"name": "r²SCAN, with Löwdin's projections of the states", "program": "our DFT code", "known_error": "In our tests on 61 crystals, our DFT code and VASP agreed within 0.05 eV on a centre and 1 point on a share nine times in ten, but another choice of orbitals often changes a share by 10 to 60% of itself, and typically moves a centre by 0.1 eV, or by 0.3 for an early metal's d and 0.7 for a metal's p."}, "notes": ["Our DFT code projects the states on free atoms' orbitals, made orthogonal by Löwdin's method, and our own script averages over energy, so counts and shares are approximate.", "A shell's centre is the mean energy of the middle 80% of its filled states, over all its element's atoms, and its marks are the means around their 10% and 90% points. Its count includes its share of the bonds, so a formally empty shell has one too.", "Energies are from the Fermi level, and states are counted down to −12 eV. A shell may have gaps between its marks, so its centre is a mean and needn't be a level. Weight in a distant band can pull a mark far out, and the centre too.", "Densities of states are of both spins, and are converged to about 5%, except beside narrow peaks and in dips. Those at the Fermi level are averaged over about 0.1 eV, so beside a steep edge they take in its tail.", "The rest of the states lies in shells that aren't named, such as most elements' outer s, or in no orbital, as between the atoms. Most metals' empty p shells aren't projected on, so their neighbours' counts and shares take in part of that weight.", "These states are calculated without spin–orbit coupling, which would split Au 5d.", "The remaining notes are on the crystal's structure and ground state.", "r²SCAN can give a metal moments that are too large, or that the real one lacks, and can choose the wrong order."], "values": {"filled_shells": {"Ni 3d": {"electrons_per_atom": 8.6, "centre_eV": -2.41, "lower_mark_eV": -4.3, "upper_mark_eV": -0.9}, "Pd 4d": {"electrons_per_atom": 9.4, "centre_eV": -2.73, "lower_mark_eV": -4.9, "upper_mark_eV": -0.9}, "Au 5d": {"electrons_per_atom": 9.7, "centre_eV": -4.41, "lower_mark_eV": -6.4, "upper_mark_eV": -1.9}}, "states_at_the_fermi_level_per_eV_per_atom": 0.51, "mean_states_per_eV_per_atom_in_ranges_from_the_fermi_level": {"−1.5 to 0 eV": 1.29, "−0.3 to 0 eV": 0.52, "0 to 0.3 eV": 0.63, "0 to 1.5 eV": 0.49}, "shares_at_the_fermi_level_percent": {"Pd 4d": 42, "Ni 3d": 29, "Au 5d": 5, "the rest": 24}, "states_at_the_fermi_level_per_eV_per_atom_of_its_element": {"Ni 3d": 0.6, "Pd 4d": 0.43, "Au 5d": 0.097}}, "structure": {"cell": {"a": 2.784, "c": 26.47}, "sites": [["Ni", "3a", 0, 0, 0], ["Pd", "6c", 0, 0, 0.2576], ["Au", "3b", 0, 0, 0.5]], "relaxed_in": "r²SCAN", "starting_structure": "a calculated one from the Alexandria database"}, "ground_state": {"method": "r²SCAN", "program": "our DFT code", "energy_above_hull_meV_per_atom": 41, "magnetic_order": "ferromagnetic"}, "notes_on_the_results": {"notes": ["Within 1.5 eV of the Fermi level the density of states, per eV and atom and averaged over about 0.1 eV, is highest (2.25) at −1.35 eV. Within 1.5 eV of the Fermi level it is lowest (0.27) at the upper end of that range."]}, "run_times": {"this_property": ["Our DFT code, r²SCAN single point with density of states (4 atoms, 15×15×15 k-mesh, 27×27×27 k-mesh for the density of states, spin-polarised): 1.7 min on 16 vCPUs (Intel Xeon)."]}}